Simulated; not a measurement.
{"conductor": "TiN (rock salt)", "space_group": "Fm-3m (225)", "shape": "a free-standing wire along [100]", "atoms_in_the_bare_cut's_repeat": "Ti16N16", "nominal_diameter_nm_at_r²SCAN's_lattice": 0.96, "series": ["The wires of TiN (rock salt) along [100]"], "about": "The ballistic conductance counts the channels that are open along the current, with the atoms at rest. It's the most that this perfect periodic structure could pass, with ideal contacts, and isn't a resistivity: a real line conducts far less once it's longer than a mean free path, and roughness can scatter its surface's states most.", "method": "Plane-wave PAW DFT in VASP, in r²SCAN, PBEsol and RPBE, at 450 eV, with the datasets N and Ti_pv, about 11 Å of vacuum and no dipole correction. The structure is r²SCAN's, and in PBEsol and RPBE it's scaled evenly to that method's own bulk volume, without being relaxed again. The self-consistent run, which gives the work function, has a Gaussian smearing of 0.06 eV, and k-points that span 60 Å or more. In its fixed potential we took the bands and their slopes at 45 k-points in r²SCAN, on a mesh that is 3 times as fine near the Fermi level. Our own script then continued each level linearly across its cell of that mesh, found the chemical potential at 300 K, and averaged the number of open channels over the electrons' energies. The bulk's values are calculated likewise, along the same direction. The nominal diameter and cross-section are those of a cylinder that holds the conductor's atoms at the bulk's mean volume for an atom. The excess energy is at 0 K, over as much of the bulk crystal as its atoms make. 1 fΩ m² is 10⁻¹⁵ Ω m², and one quantum is 77.5 µS.", "structure_found_by": "Of the round cuts of about this diameter through the crystal, we took the one that breaks the fewest bonds for its girth and keeps near the formula, by a count of bonds and not by DFT. It keeps r²SCAN's bulk lattice along its axis, in the shortest repeat. PBEsol relaxed all its atoms, both as cut and from a shaken start with no symmetry. The shaken one ended 0.010 eV lower, and r²SCAN then relaxed that. Longer repeats and other packings weren't searched, so it needn't be the lowest form, and a real wire might reconstruct or break up. r²SCAN's relaxation has 0.1 eV of smearing, and k-points that span 40 Å or more. With those it also tried a start with parallel moments and one with mixed signs. The cell is 0.022 eV lower with moments, so it was relaxed again with them, and the other methods start from those. Each method's final run also started from larger moments, whose state is taken, with no further relaxation, if it's over 3 meV lower. Another magnetic order may be lower still.", "tests": "Our sums gave free electrons' exact conductance within 1% in one, two and three dimensions, but they can miscount at a node or a small gap, usually upwards, unless the mesh there is very fine. Several metals' bulk conductances are within about 1% of those that a second code, our DFT code, gave by another method, and CoSi's and CuAl2's within 3%. A finer mesh moved most tested bulks' by at most about 1%. In six wires, of Cu, Ru, Mo, NiAl, CoSi and NbAs, a cutoff of 600 eV, 5 Å more vacuum or denser k-points in the self-consistent run moved r²SCAN's conductance by at most 1.3%, its excess energy by 0.2% and its work function by 0.09 eV (2%). Two other settings matter more. ", "lab_check": "The conductance hasn't been checked against measurements. The work functions missed our check, on 24 clean faces of ten elements, in films of 1.5 nm or more, against Derry, Kern and Worth's recommended values (as arXiv:1902.07811 quotes them). On average r²SCAN's were 0.28 eV (5.9%) off, PBEsol's 0.20 eV (4.2%) and RPBE's 0.41 eV (8.7%), mostly too low, where our mark was 5%. Their changes between faces were 38 to 43% off, against a mark of 35%, though about 89% had the right sign.", "doubts": ["Some of these results are doubtful; see the notes after them."], "results": {"r²SCAN": {"ballistic_conductance_along": {"[100]": {"in_quanta_of_2e2_over_h": 9.21, "per_area_of_the_cross_section_per_fOhm_m2": 0.995, "the_bulk's_per_fOhm_m2": 1.13, "over_the_bulk's": 0.884, "quanta_with_the_chemical_potential_shifted_by_eV": {"-0.2": 9.66, "-0.1": 9.15, "+0.1": 10.3, "+0.2": 10.6}, "percent_in_the_up_spin": 50, "conductivity_over_the_bulk's_if_all_states_had_one_lifetime": 0.724}}, "density_of_states_at_the_chemical_potential_per_eV_and_atom_of_the_conductor": 0.377, "the_bulk's_density_of_states": 0.409, "work_function_eV": 2.74, "excess_energy_eV_per_atom": 0.468, "excess_energy_per_nominal_surface_J_m2": 1.89, "moments_in_the_atoms'_spheres_muB": {"least": -0.02, "most": 0.26, "sum": 1.25}}, "PBEsol": {"lengths_scaled_by": 0.9933, "ballistic_conductance_along": {"[100]": {"in_quanta_of_2e2_over_h": 10.6, "per_area_of_the_cross_section_per_fOhm_m2": 1.16, "the_bulk's_per_fOhm_m2": 1.13, "over_the_bulk's": 1.02, "quanta_with_the_chemical_potential_shifted_by_eV": {"-0.2": 8.58, "-0.1": 10.1, "+0.1": 10.4, "+0.2": 10.1}, "percent_in_the_up_spin": 49, "conductivity_over_the_bulk's_if_all_states_had_one_lifetime": 0.676}}, "density_of_states_at_the_chemical_potential_per_eV_and_atom_of_the_conductor": 0.672, "the_bulk's_density_of_states": 0.404, "work_function_eV": 2.88, "excess_energy_eV_per_atom": 0.468, "excess_energy_per_nominal_surface_J_m2": 1.91, "moments_in_the_atoms'_spheres_muB": {"least": 0.0, "most": 0.1, "sum": 0.54}}, "RPBE": {"lengths_scaled_by": 1.0095, "ballistic_conductance_along": {"[100]": {"in_quanta_of_2e2_over_h": 9.66, "per_area_of_the_cross_section_per_fOhm_m2": 1.02, "the_bulk's_per_fOhm_m2": 1.1, "over_the_bulk's": 0.932, "quanta_with_the_chemical_potential_shifted_by_eV": {"-0.2": 8.9, "-0.1": 9.78, "+0.1": 10.6, "+0.2": 10.4}, "percent_in_the_up_spin": 49, "conductivity_over_the_bulk's_if_all_states_had_one_lifetime": 0.702}}, "density_of_states_at_the_chemical_potential_per_eV_and_atom_of_the_conductor": 0.523, "the_bulk's_density_of_states": 0.44, "work_function_eV": 2.73, "excess_energy_eV_per_atom": 0.343, "excess_energy_per_nominal_surface_J_m2": 1.36, "moments_in_the_atoms'_spheres_muB": {"least": -0.01, "most": 0.2, "sum": 1.08}}}, "agreement_on_the_conductance_per_area": {"[100]": {"range_across_methods_as_percent_of_their_mean": 15, "it_is": "within 3% of the bulk's in at least one method"}}, "inside_the_wire": {"about": "In r²SCAN. The shares of the conductance along [100] weigh each state by its projections on the atoms' spheres, which favour d orbitals.", "a_bond_joins_atoms_of_the_ideal_cut_within_A": 2.54, "percent_of_the_bulk's_bonds_lost": 17, "mean_change_in_a_bond's_length_percent": -1.0, "widest_distance_across_between_nuclei_A": 8.8, "percent_of_atoms_that_lost_a_bond": 75, "percent_of_the_conductance_on_those": 70}, "structure_in_r²SCAN": {"repeat_A": [[4.2346, 0.0, 0.0]], "currents'_directions": {"[100]": [1.0, 0.0, 0.0]}, "atoms_A": [["Ti", -0.007, 3.488, 8.663], ["N", 2.111, 3.486, 8.665], ["Ti", 2.118, 5.011, 10.101], ["N", 0.0, 5.006, 10.2], ["Ti", 2.107, 5.011, 7.229], ["N", -0.01, 5.012, 7.13], ["Ti", -0.004, 6.529, 8.666], ["N", 2.113, 6.534, 8.665], ["Ti", 2.114, 2.105, 10.116], ["N", -0.003, 1.937, 10.234], ["Ti", 2.108, 2.108, 7.207], ["Ti", 0.002, 3.536, 11.536], ["N", -0.009, 1.94, 7.09], ["N", 2.119, 3.471, 11.677], ["Ti", -0.013, 3.543, 5.79], ["N", 2.105, 3.477, 5.648], ["Ti", 0.003, 6.476, 11.54], ["N", 2.121, 6.544, 11.682], ["Ti", 2.117, 7.911, 10.122], ["N", 0.0, 8.079, 10.239], ["Ti", -0.012, 6.484, 5.794], ["N", 2.106, 6.55, 5.653], ["Ti", 2.111, 7.915, 7.214], ["N", -0.006, 8.082, 7.098], ["Ti", -0.007, 0.771, 8.66], ["N", 2.111, 0.591, 8.66], ["Ti", 2.123, 5.005, 12.878], ["N", 0.004, 5.004, 13.059], ["Ti", 2.102, 5.016, 4.452], ["N", -0.012, 5.017, 4.271], ["Ti", -0.003, 9.249, 8.67], ["N", 2.115, 9.429, 8.67]], "their_moments_muB": [0.07, 0.0, 0.17, 0.0, 0.17, 0.0, 0.08, 0.0, 0.04, 0.0, 0.04, 0.06, 0.0, -0.01, 0.06, -0.01, 0.06, -0.01, 0.04, 0.0, 0.07, -0.01, 0.04, 0.0, 0.03, 0.0, 0.26, -0.02, 0.26, -0.02, 0.03, 0.0]}, "notes_on_the_results": {"doubts": ["It has moments in r²SCAN, unlike the bulk in these runs. r²SCAN tends to overestimate a metal's moments, so they may be too large or spurious.", "Its moments gain only 22 meV, on few k-points, and weren't checked on denser ones, which removed some such gains in other wires."]}, "run_times": ["r²SCAN relaxation of a bulk crystal, in VASP, 2 runs (2 atoms): 19 to 41 s each on 16 vCPUs (AMD EPYC).", "r²SCAN bands of a bulk crystal, in VASP (2 atoms): 343 s on 16 vCPUs (Intel Xeon).", "PBEsol relaxation of a bulk crystal, in VASP, 2 runs (2 atoms): 12 to 13 s each on 16 vCPUs (AMD EPYC, Intel Xeon).", "PBEsol bands of a bulk crystal, in VASP (2 atoms): 87 s on 16 vCPUs (Intel Xeon).", "RPBE relaxation of a bulk crystal, in VASP, 2 runs (2 atoms): 11 to 15 s each on 16 vCPUs (AMD EPYC, Intel Xeon).", "RPBE bands of a bulk crystal, in VASP (2 atoms): 105 s on 16 vCPUs (Intel Xeon).", "PBEsol relaxation of a wire, in VASP, 2 runs (32 atoms): 495 to 852 s each on 32 vCPUs (AMD EPYC).", "r²SCAN relaxation of a wire, in VASP, 2 runs (32 atoms): 790 to 822 s each on 32 vCPUs (AMD EPYC).", "r²SCAN single point of a wire, in VASP, 3 runs (32 atoms): 689 to 1,674 s each on 32 vCPUs (AMD EPYC).", "r²SCAN relaxation of a wire, in VASP, which ended unfinished, 2 runs (32 atoms): 1,326 to 2,677 s each on 32 vCPUs (AMD EPYC).", "r²SCAN bands of a wire, in VASP (32 atoms): 4,045 s on 32 vCPUs (AMD EPYC).", "r²SCAN single point of a bulk crystal, in VASP (2 atoms): 59 s on 16 vCPUs (AMD EPYC).", "PBEsol bands of a wire, in VASP (32 atoms): 1,749 s on 32 vCPUs (AMD EPYC).", "PBEsol single point of a wire, in VASP (32 atoms): 570 s on 32 vCPUs (Intel Xeon).", "PBEsol single point of a bulk crystal, in VASP (2 atoms): 29 s on 16 vCPUs (Intel Xeon).", "RPBE bands of a wire, in VASP (32 atoms): 2,666 s on 32 vCPUs (AMD EPYC).", "RPBE single point of a wire, in VASP (32 atoms): 504 s on 32 vCPUs (AMD EPYC).", "RPBE single point of a bulk crystal, in VASP (2 atoms): 34 s on 16 vCPUs (Intel Xeon)."]}